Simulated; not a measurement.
{"material": "amorphous Zr₆₅Ba₁₉Ti₁₆ oxide", "family": "amorphous high-κ oxides", "design": {"base": "Zr", "second": "Ti", "second_percent": 16, "third": "Ba", "third_percent": 19, "fourth": null, "fourth_percent": 0, "nitrogen": 0}, "nominal_atomic_percent": {"Ba": 6.76, "O": 64.41, "Ti": 5.69, "Zr": 23.13}, "method": "One cell of this glass, which learned potentials quenched from the melt and DFT then relaxed. One cell's values scatter about the glass's. Springs kept the hot anions from pairing. So fast a quench leaves more disorder than a real glass has, and the composition may really crystallise or unmix. VASP then calculated the cells in r²SCAN+rVV10 at one k-point, without spin. A cell counts as relaxed if no force is over 0.15 eV/Å. A learned potential proposes how the ions follow a strain or a field, and directions in which it slides are pinned. That can leave one cell's modulus a fifth too high. The moduli are Voigt's averages, an upper bound. Neighbours are counted within 1.32 times the cation's usual distance to its three nearest anions, and their means are over the cations. The mean bond length averages each kind of bond's median. The formation energy is from the elements' crystals and molecules, whose runs had their own cutoff and k-meshes, with no correction. The electrons' responses are plain r²SCAN's. The spectrum is of independent electrons on a finer mesh, with the empty bands raised by HSE06's shift. Tauc's line is fitted where α is 30,000 to 200,000 per cm, and no gap is given where it ends well below the cells' lowest transitions. The index is at 633 nm, from ε∞ in a finite field, with that spectrum's dispersion.", "check_against_measurements": {"summary": "Against measurements on dense films and bulk glasses of oxides and oxynitrides, this method's mean error, and its root-mean-square error in a change, were: density 1% low and 5% (45 cases); Young's modulus 18% low and 21% (29 cases); index 1% high and 3% (34 cases); dielectric constant κ 3% low and 37% (76 cases); Tauc gap 13% low and 23% (31 cases, and 1 with no value). Over amorphous materials of all sorts, they were 1% high and 2% for 50 bond lengths, and 1% high and 13% for 53 coordination numbers. No formation energy or thermal conductivity was compared.", "properties": {"density": {"bar": "met", "least_change_taken_as_resolved": "12%"}, "Young's modulus": {"bar": "missed, with an error in a change of 21% (23% among films), against a bar of 11% and 64% for predicting no change", "least_change_taken_as_resolved": "26%"}, "refractive index": {"bar": "missed, with an error in a change of 4.1% among films, against a bar of 3.5% and 19% for predicting no change", "least_change_taken_as_resolved": "7%"}, "dielectric constant κ": {"bar": "missed, with an error in a change of 37% (45% among films), against a bar of 15% and 90% for predicting no change", "least_change_taken_as_resolved": "57%"}, "Tauc gap": {"bar": "missed, with an error in a change of 23%, against a bar of 9% and 39% for predicting no change", "least_change_taken_as_resolved": "26%"}, "mean bond length": {"bar": "missed, with an error in a change of 2.7% among films, against a bar of 2% and 22% for predicting no change", "least_change_taken_as_resolved": "4%"}, "mean coordination number": {"bar": "missed, with an error in a change of 13% (15% among films), against a bar of 10% and 69% for predicting no change", "least_change_taken_as_resolved": "17%"}}}, "known_limit": "In the comparison with measurements, five of nine films with much La or Zr had a calculated κ of 1.6 to 1.8 times the measured one, though two of LaLuO₃ had a third too little. So a rise in κ that comes from adding either may not be real.", "atoms_in_the_cell": {"Ba": 6, "O": 64, "Ti": 6, "Zr": 23}, "density_g_per_cm3": 5.291, "youngs_modulus_gpa": 117.468, "mean_coordination": 6.6, "mean_bond_length_angstrom": 2.25, "formation_energy_ev_per_atom": -3.589, "static_dielectric_constant": 21.173, "refractive_index": 2.132, "tauc_gap_ev": 4.752, "bulk_modulus_gpa": 105.009, "shear_modulus_gpa": 44.713, "electronic_dielectric_constant": 4.388, "hse06_gap_between_levels_at_gamma_ev": 4.686, "failures": [], "structure_from_the_learned_potential": {"cubic_cell_side_angstrom": 10.993, "positions_angstrom": {"Ba": [[1.782, 4.665, 7.356], [10.67, 0.075, 7.294], [8.743, 8.984, 0.059], [6.347, 6.713, 1.864], [0.32, 3.388, 10.722], [8.127, 5.893, 5.667]], "O": [[7.823, 10.803, 9.321], [3.84, 7.56, 7.216], [2.182, 6.422, 5.385], [2.051, 0.751, 3.985], [9.074, 2.149, 6.215], [6.331, 9.7, 0.892], [6.765, 4.729, 3.475], [6.944, 1.953, 7.714], [8.885, 7.51, 2.212], [8.155, 10.527, 2.879], [6.144, 3.143, 5.61], [7.032, 7.481, 7.476], [1.245, 0.777, 9.387], [7.402, 2.178, 3.481], [1.335, 8.832, 7.284], [4.069, 6.771, 3.087], [3.09, 0.246, 0.156], [4.265, 5.02, 8.665], [9.884, 2.833, 2.094], [5.738, 8.639, 9.404], [4.388, 10.269, 2.382], [7.264, 8.271, 4.547], [10.655, 6.568, 6.9], [9.334, 8.939, 8.274], [2.673, 5.306, 0.447], [1.278, 6.416, 9.263], [0.475, 8.748, 10.465], [8.616, 2.875, 9.739], [7.599, 1.231, 0.925], [1.503, 2.773, 5.428], [2.709, 0.183, 6.895], [7.674, 4.527, 7.884], [9.052, 6.353, 9.632], [1.919, 9.048, 4.38], [10.528, 0.984, 3.832], [4.753, 4.466, 1.677], [5.143, 0.596, 9.761], [3.448, 8.225, 0.611], [7.988, 4.608, 1.033], [5.988, 3.342, 9.768], [3.788, 2.48, 7.35], [1.605, 7.066, 2.324], [1.005, 1.379, 1.555], [10.92, 6.026, 0.629], [1.868, 10.025, 2.031], [5.041, 1.8, 1.988], [6.064, 0.063, 4.391], [10.55, 3.516, 8.1], [4.511, 8.553, 4.673], [5.458, 5.575, 6.51], [3.266, 9.779, 9.063], [6.055, 5.963, 10.257], [3.068, 2.848, 10.074], [5.285, 9.784, 6.946], [7.707, 10.458, 6.258], [0.894, 4.635, 3.086], [10.288, 7.245, 4.303], [10.076, 0.295, 0.098], [10.552, 9.627, 5.031], [4.254, 1.825, 4.584], [10.45, 9.841, 2.345], [3.932, 4.636, 4.357], [9.347, 4.834, 3.603], [2.709, 2.985, 2.584]], "Ti": [[8.866, 3.083, 7.847], [2.928, 1.645, 5.684], [8.238, 3.793, 2.687], [3.172, 9.352, 7.375], [5.985, 9.499, 5.264], [0.692, 10.401, 3.642]], "Zr": [[5.568, 3.614, 7.497], [3.224, 1.098, 9.041], [7.764, 4.877, 10.052], [7.264, 9.451, 7.969], [10.531, 7.35, 8.689], [2.849, 5.141, 2.546], [7.307, 1.457, 5.601], [0.736, 7.814, 5.604], [3.112, 0.974, 2.126], [9.034, 8.863, 3.716], [9.5, 0.844, 1.945], [1.62, 7.088, 0.135], [10.548, 6.165, 2.563], [6.316, 0.234, 2.305], [7.003, 1.464, 9.972], [5.264, 3.321, 3.519], [3.187, 8.627, 2.836], [4.641, 9.701, 10.791], [4.331, 4.288, 10.621], [0.795, 2.599, 3.433], [5.384, 6.839, 8.371], [0.987, 10.662, 0.123], [4.15, 6.524, 5.249]]}}, "structure_relaxed_by_dft": {"cubic_cell_side_angstrom": 10.993, "positions_angstrom": {"Ba": [[1.796, 4.672, 7.35], [10.638, 0.058, 7.314], [8.743, 8.981, 0.054], [6.348, 6.721, 1.858], [0.338, 3.393, 10.724], [8.136, 5.897, 5.667]], "O": [[7.846, 10.802, 9.31], [3.838, 7.56, 7.221], [2.178, 6.427, 5.367], [2.042, 0.749, 3.995], [9.076, 2.147, 6.222], [6.339, 9.69, 0.887], [6.776, 4.739, 3.483], [6.934, 1.945, 7.711], [8.873, 7.509, 2.222], [8.157, 10.53, 2.889], [6.133, 3.139, 5.602], [7.02, 7.484, 7.458], [1.244, 0.785, 9.388], [7.405, 2.179, 3.484], [1.328, 8.821, 7.296], [4.076, 6.769, 3.087], [3.091, 0.258, 0.16], [4.271, 5.014, 8.669], [9.89, 2.836, 2.099], [5.742, 8.64, 9.401], [4.395, 10.261, 2.383], [7.251, 8.272, 4.543], [10.664, 6.56, 6.901], [9.322, 8.921, 8.264], [2.686, 5.31, 0.449], [1.287, 6.409, 9.268], [0.483, 8.75, 10.469], [8.63, 2.868, 9.734], [7.605, 1.223, 0.917], [1.512, 2.789, 5.42], [2.701, 0.181, 6.893], [7.673, 4.52, 7.879], [9.055, 6.339, 9.628], [1.909, 9.053, 4.381], [10.523, 0.979, 3.831], [4.764, 4.46, 1.689], [5.148, 0.597, 9.763], [3.455, 8.226, 0.611], [8.015, 4.625, 1.044], [6.004, 3.343, 9.773], [3.79, 2.482, 7.335], [1.6, 7.071, 2.321], [0.997, 1.375, 1.564], [10.918, 6.032, 0.623], [1.871, 10.039, 2.037], [5.044, 1.798, 1.987], [6.059, 0.064, 4.388], [10.559, 3.551, 8.104], [4.488, 8.563, 4.679], [5.449, 5.568, 6.518], [3.272, 9.79, 9.056], [6.061, 5.96, 10.27], [3.072, 2.853, 10.068], [5.267, 9.8, 6.941], [7.702, 10.458, 6.258], [0.892, 4.634, 3.059], [10.279, 7.239, 4.308], [10.075, 0.285, 0.098], [10.542, 9.629, 5.046], [4.238, 1.821, 4.559], [10.452, 9.829, 2.349], [3.932, 4.637, 4.356], [9.359, 4.821, 3.623], [2.706, 2.984, 2.575]], "Ti": [[8.888, 3.091, 7.848], [2.927, 1.651, 5.686], [8.24, 3.799, 2.699], [3.172, 9.356, 7.367], [5.973, 9.501, 5.258], [0.687, 10.402, 3.651]], "Zr": [[5.574, 3.616, 7.496], [3.221, 1.101, 9.04], [7.768, 4.869, 10.058], [7.258, 9.445, 7.965], [10.541, 7.347, 8.693], [2.849, 5.136, 2.55], [7.304, 1.454, 5.605], [0.73, 7.817, 5.608], [3.113, 0.972, 2.145], [9.032, 8.867, 3.721], [9.497, 0.847, 1.944], [1.624, 7.089, 0.14], [10.546, 6.162, 2.562], [6.318, 0.232, 2.298], [7.013, 1.458, 9.959], [5.265, 3.327, 3.513], [3.181, 8.627, 2.836], [4.637, 9.708, 10.792], [4.341, 4.289, 10.632], [0.787, 2.599, 3.43], [5.384, 6.832, 8.375], [0.986, 10.665, 0.132], [4.151, 6.528, 5.247]]}}, "run_times": ["melt and quench on the learned potential PET-MAD-S 1.6 (with VASP's single points, to correct its pressure), 6 runs (98 to 101 atoms): 4,266 to 8,882 s each on 4 vCPUs (AMD EPYC, Intel Xeon).", "r²SCAN+rVV10 relaxation in VASP, 6 runs (98 to 101 atoms): 457 to 6,138 s each on 16 vCPUs (AMD EPYC, Intel Xeon).", "r²SCAN response to a field in VASP, 4 runs (98 to 101 atoms): 1,300 to 2,764 s each on 16 vCPUs (AMD EPYC, Intel Xeon).", "r²SCAN+rVV10 force constants in VASP, 4 runs (98 to 101 atoms): 500 to 1,141 s each on 16 vCPUs (AMD EPYC, Intel Xeon).", "r²SCAN+rVV10 elastic constants in VASP, 6 runs (98 to 101 atoms): 917 to 1,548 s each on 16 vCPUs (AMD EPYC, Intel Xeon).", "HSE06 levels in VASP, 4 runs (98 to 101 atoms): 296 to 317 s each on 16 vCPUs (AMD EPYC, Intel Xeon).", "r²SCAN optical spectrum in VASP, 4 runs (98 to 101 atoms): 780 to 1,353 s each on 16 vCPUs (AMD EPYC)."]}